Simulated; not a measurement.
{"formula": "RbTl2TmCl6", "space_group": "R-3", "property": "refractive index and optical absorption", "method": {"name": "r²SCAN+rVV10 by independent particles, moved to HSE06's gap, without excitons, local fields, phonons or spin–orbit coupling", "program": "our DFT code", "known_error": "We have no test with 4f electrons held in the core, and in our tests on 54 other crystals with direct gaps over 1.2 eV, it missed the refractive index measured below the gap by 3% on average."}, "notes": ["If p, d or f levels of Tl form a band edge, spin–orbit coupling mixes them, which can brighten a weak or forbidden transition, though not one that parity forbids. The 4f electrons of Tm are held in the core, so every transition from or to them is missing, and the real crystal can absorb light below these onsets.", "The onsets share the error of HSE06's gap. In our tests on ten halides of Tl or Pb, HSE06 without spin–orbit coupling missed the measured gap by 0.3 eV on average, either way.", "In our tests on five halides of Tl or Pb, HSE06's gap with the coupling was 0.4 to 1.0 eV narrower than the measured one.", "Coordinates of k are in the reciprocal axes of the conventional cell.", "The remaining notes are on the crystal's structure and ground state.", "Tm is calculated as trivalent, with its 4f electrons held in the core, so their moment and levels are left out. Its PAW file is pslibrary's, regenerated with an added f projector that was set by agreement with VASP.", "Tm's empty 4f level may really lie below the conduction band, and narrow the gap.", "The gap in r²SCAN+rVV10 is usually too narrow, unless a real 4f level lies inside it.", "With spin–orbit coupling a gap in r²SCAN+rVV10 is usually too narrow, so it needn't be nearer the real one than the gap without.", "The ground state's values with spin–orbit coupling are our DFT code's without it, plus the changes that VASP finds in r²SCAN, since our DFT code can't add it with our PAW files that hold 4f electrons in the core."], "caution": "Some of these results are doubtful; see the notes after them.", "structure": {"cell": {"a": 8.072, "c": 17.164}, "sites": [["Rb", "3a", 0, 0, 0], ["Tl", "6c", 0, 0, 0.2674], ["Tm", "3b", 0, 0, 0.5], ["Cl", "18f", 0.0301, 0.2731, 0.5886]], "relaxed_in": "r²SCAN+rVV10", "starting_structure": "a calculated one from the Alexandria database"}, "values": {"refractive_index_at_long_wavelengths": 1.79, "electronic_permittivity": 3.2, "refractive_index_at_589_nm": 1.83, "refractive_index_at_589_nm_by_polarisation": {"across c": 1.83, "along c": 1.82}, "birefringence_at_long_wavelengths": 0.007, "birefringence_at_589_nm": 0.008, "abbe_number": 30, "onset_of_direct_absorption_at_1_per_μm_eV": 5.26, "onset_above_band_gap_eV": 0.18, "onset_of_direct_absorption_at_10_per_μm_eV": 5.52, "direct_absorption_at_589_nm_per_μm": 0, "efficiency_of_an_ideal_solar_cell_0.5_μm_thick_by_direct_absorption_percent": 0.0}, "ground_state": {"method": "r²SCAN+rVV10", "program": "our DFT code", "energy_above_hull_meV_per_atom": 24, "magnetic_order_without_4f_moments": "none"}, "notes_on_the_results": {"notes": ["Every transition is moved up by 0.64 eV, which makes the least direct gap 5.08 eV, as in HSE06. That is also its band gap.", "The transition across r²SCAN+rVV10's least direct gap, at the zone-boundary point k = (0, 0, 1.5), is forbidden or nearly so: its Kane energy 2|p|²/m is under 0.01 eV. The first transition at that point whose mean Kane energy is 1 eV or more lies 0.17 eV higher.", "The polarisations' onsets lie close together: their spread, from where one reaches 1 per μm to where all do, is 0.07 eV.", "Up to 12 eV, the mean ε₂, smoothed by 0.1 eV, has peaks of 6.7 at 7.0 eV and 3.5 at 10.6 eV.", "Spin–orbit coupling, which is left out, narrows the least direct gap by an estimated 0.25 eV, and may move the onsets by as much.", "The remaining notes are on the crystal's structure and ground state.", "The crystal's relaxation moved far from the starting structure.", "The crystal's relaxation began in space group R3 with 10 atoms in the primitive cell, and ended within 0.03 Å of the higher symmetry of space group R-3.", "The ground state's band edges weren't searched for again with spin–orbit coupling, so its gap with that may be too wide."]}, "run_times": {"this_property": ["Our DFT code, HSE06 single point with band energies (10 atoms, 3×3×3 k-mesh, bands at 3 k-points): 50 s on 16 vCPUs (AMD EPYC).", "Our DFT code, r²SCAN+rVV10 single point with independent-particle optics (10 atoms, 4×4×4 k-mesh, 106 bands, k·p interpolation between the k-points): 29 s on 4 vCPUs (AMD EPYC).", "Our DFT code, r²SCAN+rVV10 single point with independent-particle optics (10 atoms, 4×4×4 k-mesh, 1 k-point for the optics, 32 empty bands): 18 s on 4 vCPUs (AMD EPYC).", "Together these used 16 vCPU-minutes."]}}